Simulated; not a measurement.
{"formula": "Ca2ZnGa7", "space_group": "P-4m2", "property": "electric field gradients and quadrupole couplings", "method": {"name": "r²SCAN", "program": "dft", "known_error": "In our tests on 74 crystals, 83 quadrupole couplings of various elements lay typically 10% from the measured ones, and within 25% four times in five, though small ones can be far off."}, "notes": ["The gradients are for atoms at rest. Vzz is the tensor's principal value of largest size. A coupling is the size of eQVzz/h, for the isotope's tabulated quadrupole moment Q (Stone, IAEA, INDC(NDS)-0833, 2021). A site's number counts its element's sites in the structure's order."], "caution": "Some of these results are doubtful; see the notes after them.", "values": {"sites": {"Ca": {"Vzz_1e21_V_per_m2": 0.95, "asymmetry": 0.5, "isotope": "43Ca", "quadrupole_coupling_size_MHz": 0.934, "highest_NQR_line_MHz": 0.195}, "Zn": {"Vzz_1e21_V_per_m2": -4.11, "asymmetry": 0.0, "isotope": "67Zn", "quadrupole_coupling_size_MHz": 12.1, "highest_NQR_line_MHz": 3.63}, "Ga1": {"Vzz_1e21_V_per_m2": -4.63, "asymmetry": 0.0, "Vzz_axis": "along c", "isotope": "69Ga", "quadrupole_coupling_size_MHz": 19.1, "highest_NQR_line_MHz": 9.57}, "Ga2": {"Vzz_1e21_V_per_m2": -5.38, "asymmetry": 0.0, "Vzz_axis": "along c", "isotope": "69Ga", "quadrupole_coupling_size_MHz": 22.2, "highest_NQR_line_MHz": 11.1}, "Ga3": {"Vzz_1e21_V_per_m2": -5.93, "asymmetry": 0.0, "Vzz_axis": "along c", "isotope": "69Ga", "quadrupole_coupling_size_MHz": 24.5, "highest_NQR_line_MHz": 12.3}, "Ga4": {"Vzz_1e21_V_per_m2": -3.04, "asymmetry": 0.06, "Vzz_axis": "along c (towards a neighbouring Ga)", "isotope": "69Ga", "quadrupole_coupling_size_MHz": 12.6, "highest_NQR_line_MHz": 6.3}, "Ga5": {"Vzz_1e21_V_per_m2": 1.72, "asymmetry": 0.67, "Vzz_axis": "at right angles to c", "isotope": "69Ga", "quadrupole_coupling_size_MHz": 7.1, "highest_NQR_line_MHz": 3.81}}}, "structure": {"cell": {"a": 4.248, "c": 10.773}, "sites": [["Ca", "2g", 0, 0.5, 0.2471], ["Zn", "1a", 0, 0, 0], ["Ga", "1b", 0.5, 0.5, 0], ["Ga", "1c", 0.5, 0.5, 0.5], ["Ga", "1d", 0, 0, 0.5], ["Ga", "2g", 0, 0.5, 0.6377], ["Ga", "2g", 0, 0.5, 0.8652]], "relaxed_in": "r²SCAN", "starting_structure": "a calculated one from the Alexandria database"}, "ground_state": {"method": "r²SCAN", "program": "dft", "energy_above_hull_meV_per_atom": 1, "magnetic_order": "none"}, "notes_on_the_results": {"notes": ["By Löwdin's projections, Ga1's p orbital along the axis of Vzz holds 0.82 electrons, and the two across it 0.77 each on average; Ga2's p orbital along the axis of Vzz holds 0.80 electrons, and the two across it 0.63 each on average; Ga3's p orbital along the axis of Vzz holds 0.80 electrons, and the two across it 0.62 each on average. These counts move charge from anions to cations, so they compare only between sites with like neighbours, and to about 0.03 electron. In our tests an imbalance of under 0.2 electron followed the gradient poorly.", "At Ca and Zn, a coarser mesh of k-points may change the gradient by up to a quarter, or by 0.04 × 10²¹ V/m² where it is small."]}, "run_times": {"this_property": ["r²SCAN single point with electric field gradients (10 atoms, 1,960 k-points): 22 s on 16 vCPUs (AMD EPYC).", "r²SCAN single point with electric field gradients (10 atoms, 968 k-points): 52 s on 4 vCPUs (AMD EPYC).", "r²SCAN single point (10 atoms, 432 k-points): 36 s on 4 vCPUs (AMD EPYC).", "Together these used 12 vCPU-minutes."]}}